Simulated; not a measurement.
{"title": "The residual resistivity of Cu (fcc) with Mg on sites of Cu, 25.0 for each 100 of all its sites", "composition, at.%": {"Cu": 75.0, "Mg": 25.0}, "the perfect crystal": "Cu (fcc), Fm-3m (225)", "series": ["The residual resistivity of Cu (fcc) with Mg on sites of Cu", "The residual resistivity of Cu (fcc) with defects, about 25 for each 100 of all the crystal's sites", "The residual resistivity of metals with Mg on sites of the host, about 25 for each 100 of all the crystal's sites"], "method": "The Kubo–Greenwood formula, summed by our own script on the levels and velocities of plane-wave PAW DFT in VASP 6.6.1, in r²SCAN, PBEsol and LDA, all on structures that PBEsol relaxed at 400 eV on 2×2×2 k-points. Each method has one self-consistent run on each cell, on 8 other inequivalent k-points, at 400 eV, with a Gaussian smearing of 0.1 eV and the PBE PAW datasets Mg and Cu. The runs have no spin, and no moments were tried. A periodic cell conducts perfectly by itself, so each one's conductivity, as a mean over directions, was summed with an added scattering rate η of 0.1 to 0.5 eV (a Lorentzian's half width), and fitted to 1/(ρ + aη) + cη. The result is the cells' mean ρ, and the extrapolation is our own. The atoms are at rest, so it leaves out phonons, as well as grain boundaries, surfaces, spin–orbit coupling and localisation beyond the cell.", "structures found by": "Three supercells of different shapes each had 208 Cu sites. In each, 52 random Cu atoms were replaced by Mg. Each cell was shaken and relaxed on the learned potential PET-MAD, and PBEsol then relaxed its atoms and its cell. The disorder is frozen in, and wasn't annealed. We didn't calculate whether the crystal would hold so much, or would hold it in this form, so a real film may instead have other defects, clusters or a second phase.", "our tests": "We compared about 680 of our results with about 3 defects for each 100 sites, in PBEsol, with the dilute limit by another method and program, which they needn't match exactly. In hosts with ample carriers, about 530 defects with no spin gave a median of 0.99 times that limit, with four fifths between 0.78 and 1.22 times, and all between 0.3 and 2.5. Another 70 weak scatterers, whose limit is under 5 µΩ·cm, gave 0.8 to 2.3 times, and 34 that were run with spin 0.2 to 1.9. In semimetals and other hosts with few carriers, 46 gave 0.1 to 3.3 times. That leaves out the cases that we call unresolved and ten whose guests lay in another place, and no larger amount was compared. The functionals share these errors, so their spread is no bound on them.", "lab check": "This method narrowly passed its lab check on crystals. r²SCAN (or PBEsol, for three with moments) was off by a factor of 1.32 on average, where our limit for passing is 1.35, against the measured residual resistivities of 21 crystals with 2 to 26% of vacancies or solutes. It gave 0.6 to 1.3 times the measured value, but 3.5 times for one nitride whose perfect crystal is unstable. It put in the right order all ten pairs that differ only in amount, and whose measured values differ by over 20%. None had interstitials or exchanged atoms, and none was of NiAl, TiN, Ru, Mo, Rh or Ir.", "doubts": ["Some of these results are doubtful; see the notes after them."], "results": {"r²SCAN": {"the residual resistivity, in µΩ·cm": 11.5, "the same from each cell alone, µΩ·cm": [14.1, 10.1, 10.3], "the same from η of 0.2 to 0.6 eV, µΩ·cm": 12.6, "the same for the perfect crystal, which should give zero, µΩ·cm": 0.0, "states at the Fermi level, per eV and atom": 0.3, "the perfect crystal's states there": 0.29}, "PBEsol": {"the residual resistivity, in µΩ·cm": 10.9, "the same from each cell alone, µΩ·cm": [13.4, 9.7, 9.5], "the same from η of 0.2 to 0.6 eV, µΩ·cm": 11.9, "the same for the perfect crystal, which should give zero, µΩ·cm": 0.0, "states at the Fermi level, per eV and atom": 0.32, "the perfect crystal's states there": 0.31}, "LDA": {"the residual resistivity, in µΩ·cm": 10.6, "the same from each cell alone, µΩ·cm": [13.0, 9.4, 9.2], "the same from η of 0.2 to 0.6 eV, µΩ·cm": 11.5, "the same for the perfect crystal, which should give zero, µΩ·cm": 0.0, "states at the Fermi level, per eV and atom": 0.32, "the perfect crystal's states there": 0.31}}, "the methods' range, as % of their mean": 8, "the resistivity over the number of defects for each 100 of all the sites, µΩ·cm": {"r²SCAN": 0.46, "PBEsol": 0.44, "LDA": 0.42}, "each element's rough share of the states at the Fermi level within the atoms' spheres, in r²SCAN, %": {"Cu": 92, "Mg": 8}, "the relaxed cells, in PBEsol": {"density, g/cm³": 6.84, "the perfect crystal's density, g/cm³": 9.37, "swelling over the perfect crystal with as many sites, % by volume (unsure by 0.5 points or more)": 15.8, "the largest principal strain of any cell against the perfect crystal, at equal volumes, % (unsure by up to 2 points)": 11.6, "rms move of the atoms from their sites, Å": 0.27, "shortest and typical distance from an atom of the first element to the nearest of the second, Å": {"Mg–Mg": [2.64, 2.78], "Mg–Cu": [2.46, 2.55], "Cu–Cu": [2.31, 2.47]}}, "the first cell": {"vectors, Å": [[3.268, -9.733, 9.775], [3.557, -8.207, -12.265], [11.571, 5.822, -0.069]], "atoms, Å": [["Mg", 14.78, -8.0, -6.39], ["Mg", 16.95, -8.13, -4.63], ["Mg", 10.34, -8.15, -8.54], ["Mg", 10.47, -10.12, -6.57], ["Mg", 9.96, -13.95, -2.42], ["Mg", 13.62, -10.48, -2.64], ["Mg", 14.97, -7.84, -2.52], ["Mg", 14.72, -10.14, -0.15], ["Mg", 6.88, -6.3, -10.28], ["Mg", 10.48, -6.28, -6.38], ["Mg", 8.55, -9.91, -4.5], ["Mg", 12.47, -6.27, -4.18], ["Mg", 8.13, -11.97, -2.52], ["Mg", 15.0, -4.62, -2.6], ["Mg", 6.81, -5.94, -6.57], ["Mg", 6.55, -7.89, -4.44], ["Mg", 9.68, -4.07, -4.27], ["Mg", 6.26, -9.62, -2.27], ["Mg", 10.27, -6.44, -2.48], ["Mg", 13.26, -2.21, -2.66], ["Mg", 6.12, -12.07, -0.6], ["Mg", 8.46, -9.94, -0.4], ["Mg", 11.38, -6.27, 0.08], ["Mg", 13.58, -4.05, -0.17], ["Mg", 8.24, -12.04, 1.5], ["Mg", 13.47, -6.23, 2.0], ["Mg", 15.24, -6.26, 4.32], ["Mg", 7.12, -2.62, -6.39], ["Mg", 4.68, -5.76, -4.34], ["Mg", 4.42, -7.34, -1.87], ["Mg", 7.31, -5.97, -2.15], ["Mg", 10.15, -2.07, -2.32], ["Mg", 6.53, -7.76, 0.25], ["Mg", 9.44, -4.23, -0.48], ["Mg", 13.45, -0.53, -0.33], ["Mg", 5.02, -12.04, 1.91], ["Mg", 9.29, -6.16, 2.14], ["Mg", 11.28, -4.07, 1.92], ["Mg", 14.51, -3.86, 5.82], ["Mg", 3.02, -3.41, -4.17], ["Mg", 5.09, -4.04, -2.06], ["Mg", 8.27, -0.02, -2.2], ["Mg", 10.33, 1.98, -2.38], ["Mg", 11.77, -0.09, 1.78], ["Mg", 7.17, -8.17, 3.66], ["Mg", 11.48, -2.05, 3.92], ["Mg", 2.96, -3.82, 0.03], ["Mg", 5.14, -2.09, 0.15], ["Mg", 6.46, 0.24, -0.14], ["Mg", 8.55, 0.08, 1.58], ["Mg", 3.09, -7.67, 3.8], ["Mg", 5.19, -7.99, 5.91], ["Cu", 14.92, -4.11, -10.25], ["Cu", 14.9, -5.97, -8.37], ["Cu", 10.06, -4.09, 7.74], ["Cu", 15.15, -10.14, -4.65], ["Cu", 13.55, -14.15, -2.62], ["Cu", 15.29, -12.44, -2.5], ["Cu", 16.41, -10.19, -2.42], ["Cu", 10.21, -6.19, -10.46], ["Cu", 12.08, -4.53, -10.56], ["Cu", 13.19, -2.3, -10.15], ["Cu", 5.0, -1.94, 3.73], ["Cu", 12.11, -6.21, -8.69], ["Cu", 13.16, -4.0, -8.33], ["Cu", 8.63, -11.97, -6.74], ["Cu", 12.19, -8.15, -6.63], ["Cu", 13.21, -5.78, -6.56], ["Cu", 15.05, -4.16, -6.57], ["Cu", 8.11, -14.12, -4.32], ["Cu", 9.89, -12.19, -4.45], ["Cu", 11.67, -10.59, -4.35], ["Cu", 13.17, -8.7, -4.47], ["Cu", 15.06, -5.97, -4.8], ["Cu", 8.24, -16.0, -2.34], ["Cu", 11.85, -12.29, -2.48], ["Cu", 13.71, -12.44, -0.67], ["Cu", 16.51, -8.43, -0.31], ["Cu", 5.09, -8.19, -10.31], ["Cu", 8.61, -4.3, -10.36], ["Cu", 5.15, -10.04, -8.4], ["Cu", 6.9, -8.18, -8.43], ["Cu", 8.66, -6.16, -8.46], ["Cu", 10.5, -4.43, -8.62], ["Cu", 11.4, -2.16, -8.08], ["Cu", 13.36, -0.52, -8.24], ["Cu", 5.19, -11.9, -6.59], ["Cu", 6.95, -10.07, -6.66], ["Cu", 8.52, -8.12, -6.55], ["Cu", 11.47, -3.89, -6.34], ["Cu", 13.39, -2.26, -6.49], ["Cu", 7.06, -11.98, -4.95], ["Cu", 10.59, -8.26, -4.47], ["Cu", 13.35, -3.94, -4.69], ["Cu", 6.52, -14.18, -2.24], ["Cu", 10.3, -10.26, -2.36], ["Cu", 12.03, -8.43, -2.3], ["Cu", 13.07, -6.24, -1.71], ["Cu", 6.61, -16.05, -0.46], ["Cu", 8.24, -14.01, -0.43], ["Cu", 10.15, -12.1, -0.48], ["Cu", 12.1, -10.55, -0.52], ["Cu", 13.15, -8.15, -0.03], ["Cu", 14.99, -6.38, -0.21], ["Cu", 8.85, -2.55, -8.51], ["Cu", 12.96, -9.88, 1.88], ["Cu", 14.98, -8.31, 1.75], ["Cu", 3.47, -8.17, -8.38], ["Cu", 5.1, -6.27, -8.49], ["Cu", 6.89, -4.23, -8.55], ["Cu", 5.23, -8.23, -6.62], ["Cu", 8.91, -4.32, -6.78], ["Cu", 9.7, -1.97, -6.14], ["Cu", 11.66, -0.33, -6.31], ["Cu", 5.34, -10.16, -4.77], ["Cu", 8.66, -6.54, -4.55], ["Cu", 11.61, -2.12, -4.6], ["Cu", 13.65, -0.59, -4.69], ["Cu", 5.47, -11.97, -3.09], ["Cu", 8.6, -8.34, -2.47], ["Cu", 11.76, -4.25, -2.26], ["Cu", 10.66, -8.68, -0.28], ["Cu", 6.69, -14.2, 1.46], ["Cu", 10.51, -10.43, 1.52], ["Cu", 11.34, -8.02, 2.11], ["Cu", 15.08, -3.99, 2.07], ["Cu", 11.32, -9.77, 3.91], ["Cu", 13.27, -8.11, 3.86], ["Cu", 3.65, -6.37, -6.55], ["Cu", 4.77, -4.05, -6.29], ["Cu", 3.77, -8.27, -4.53], ["Cu", 6.97, -4.41, -4.37], ["Cu", 8.0, -1.83, -4.11], ["Cu", 10.0, -0.22, -4.26], ["Cu", 12.06, 1.18, -4.35], ["Cu", 7.7, -3.34, -2.24], ["Cu", 11.85, -0.05, -2.3], ["Cu", 4.75, -9.92, -0.04], ["Cu", 8.91, -7.04, -0.31], ["Cu", 11.59, -2.34, -0.26], ["Cu", 6.54, -9.91, 1.76], ["Cu", 8.88, -8.62, 1.69], ["Cu", 13.15, -2.3, 1.74], ["Cu", 6.81, -11.57, 3.7], ["Cu", 8.84, -10.22, 3.53], ["Cu", 9.69, -7.82, 4.08], ["Cu", 11.45, -6.06, 3.77], ["Cu", 13.18, -4.18, 3.68], ["Cu", 11.54, -7.91, 5.68], ["Cu", 12.99, -5.95, 5.61], ["Cu", 2.03, -4.51, -6.31], ["Cu", 5.46, -2.38, -4.42], ["Cu", 9.61, -9.57, 5.82], ["Cu", 2.73, -5.4, -2.5], ["Cu", 6.1, -1.56, -2.21], ["Cu", 14.79, -5.46, 7.75], ["Cu", 3.69, -7.85, 0.58], ["Cu", 4.86, -5.68, 0.27], ["Cu", 6.82, -4.16, 0.06], ["Cu", 8.07, -1.93, -0.23], ["Cu", 10.22, -0.13, -0.4], ["Cu", 11.83, 1.81, -0.18], ["Cu", 5.13, -7.68, 2.38], ["Cu", 6.71, -5.7, 2.02], ["Cu", 8.41, -3.77, 1.97], ["Cu", 9.94, -1.98, 1.47], ["Cu", 5.09, -9.81, 3.96], ["Cu", 7.94, -5.84, 4.31], ["Cu", 9.74, -4.13, 4.11], ["Cu", 13.06, 0.27, 4.0], ["Cu", 5.1, -10.93, 6.21], ["Cu", 7.23, -10.08, 5.6], ["Cu", 8.03, -7.6, 6.09], ["Cu", 9.98, -5.93, 5.86], ["Cu", 11.63, -3.94, 5.76], ["Cu", 13.22, -1.7, 5.84], ["Cu", 9.91, -7.67, 7.7], ["Cu", 11.69, -5.96, 7.72], ["Cu", 12.98, -3.86, 7.83], ["Cu", 1.45, -3.38, -2.15], ["Cu", 3.44, -1.79, -1.84], ["Cu", 4.66, 0.37, -1.96], ["Cu", 8.49, 1.96, -0.25], ["Cu", 10.18, 3.73, -0.14], ["Cu", 3.13, -5.7, 2.08], ["Cu", 5.01, -3.89, 2.03], ["Cu", 6.83, -1.95, 2.01], ["Cu", 10.25, 1.97, 1.68], ["Cu", 5.18, -5.72, 3.9], ["Cu", 6.83, -3.75, 3.81], ["Cu", 8.71, -1.91, 3.7], ["Cu", 10.04, 0.14, 3.64], ["Cu", 6.32, -5.76, 6.16], ["Cu", 8.19, -4.12, 6.05], ["Cu", 9.76, -2.22, 5.97], ["Cu", 4.94, -9.57, 8.19], ["Cu", 6.39, -7.57, 8.09], ["Cu", 8.22, -5.8, 7.86], ["Cu", 1.42, -1.74, 0.09], ["Cu", 3.35, 0.01, 0.12], ["Cu", 4.93, 2.15, -0.05], ["Cu", 1.43, -3.64, 2.12], ["Cu", 3.21, -1.85, 1.98], ["Cu", 5.0, -0.06, 1.97], ["Cu", 3.29, -3.82, 3.8], ["Cu", 3.45, -5.71, 5.64], ["Cu", 3.1, -7.94, 8.0], ["Cu", 18.1, -12.02, -2.4]]}, "notes_on_the_results": {"doubts": ["In the relaxation up to 17% of a cell's atoms on sites moved by over 0.6 Å, so the lattice has partly rebuilt itself, and the name says only how it began.", "A cell changed its shape by 12%, which a film's surroundings might not allow."]}, "run_times": ["relaxations with the learned potential PET-MAD, and not DFT, 4 runs (208 atoms): 42 to 148 s each on 4 vCPUs (AMD EPYC).", "PBEsol relaxation, in VASP, 4 runs (208 atoms): 903 to 2,646 s each on 32 vCPUs (AMD EPYC, Intel Xeon).", "r²SCAN single point with optical matrix elements, in VASP, 6 runs (208 atoms): 2,275 to 4,808 s each on 32 vCPUs (AMD EPYC, Intel Xeon).", "PBEsol single point with optical matrix elements, in VASP, 6 runs (208 atoms): 2,092 to 3,401 s each on 32 vCPUs (AMD EPYC, Intel Xeon).", "LDA single point with optical matrix elements, in VASP, 6 runs (208 atoms): 2,284 to 3,096 s each on 32 vCPUs (AMD EPYC, Intel Xeon)."]}